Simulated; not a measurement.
{"series": "Nb through sheets with one metal vacancy", "what_changes": "the sheet", "about": "These values are gathered from the members' own records, and the series may have further members that aren't given here. A pair of members is compared in the methods that have both. The methods disagree on it if two put it in opposite orders, each by more than any stated margin, and it's otherwise too close to tell if one is within that margin. Signs are counted likewise. A percentage is null where the mean size is within the margin. Agreement between methods doesn't show that they're right.", "quantities": [{"quantity": "the barrier for one neutral atom to pass through, from where it lands on the upper face (0 where it falls into the opening; a low one can hide a deep trap, as it leaves out the energy to get away), in eV", "methods_and_checks": ["Plane-wave PAW DFT in our DFT code, on a neutral, free-standing sheet. r²SCAN+rVV10 (in TaS₂ and NbS₂, rev-vdW-DF2) relaxed the minima and paths, which the learned potential PET-MAD-S 1.6 proposed, and the other functionals are single points at its structures. The barriers are unchecked, as we found no measured one for a metal's passage through a known opening. Against related measurements, mostly on supported sheets or bulk crystals, r²SCAN+rVV10 missed two of our marks. Taking a top under the free atom's energy plus 0.3 eV as passable, it gave 4 of 5 reported outcomes (3 of them inferred with DFT's help), but not the only one that was blocked, Au at bilayer silica. For K on graphene it gave a binding 46% (0.46 eV) stronger, and a height just over 7% lower, than those on graphite, against marks of 25% and 7%. It met our marks on 6 bond lengths in graphene's holes (1.2% off on average; 4 are EXAFS fits of N-doped carbon powders) and on adatoms' sites and magnetism (5 of 6 right, but not Co's site). The search can miss a lower path or minimum. A second one, with other random starts and twice the effort, moved 5 of 58 random cases' barriers by over 0.1 eV: one down by 0.4 eV (53%), and four up by 8 to 14%. Another learned potential led DFT to a barrier over 0.1 eV lower in 2 of 27 (by 4 to 5%), and to such a deeper minimum in 1 of 28 (by 7% of its binding). Cells about twice as large moved 10 barriers by 0.05 eV on average (1.5% of their mean, but 45% of the smallest), and their binding energies by up to 7%, though the cases that depend most on the k-mesh weren't among them. In 4 cases VASP, on the same structures, differed by up to 0.02 eV in the barrier (at most 8%) and up to 0.13 eV in the binding energy (29% of that one)."], "members": [{"member": "monolayer 1H-MoSe₂", "note": "From above the atom relaxes as far as it does from below, so no barrier was found on the way in. What holds it back is the depth of its minimum. Another drop stopped further out, at a height of 2.3 Å and 7.5 eV higher in r²SCAN+rVV10, and the hop in from there wasn't climbed. In r²SCAN+rVV10 the opening holds the atom 11.1 eV more tightly than the perfect sheet does, so getting away costs more than passing.", "r²SCAN+rVV10": 0.0}, {"member": "monolayer 1H-MoS₂", "note": "From above the atom relaxes as far as it does from below, so no barrier was found on the way in. What holds it back is the depth of its minimum. In r²SCAN+rVV10 the opening holds the atom 12.0 eV more tightly than the perfect sheet does, so getting away costs more than passing.", "r²SCAN+rVV10": 0.0}, {"member": "monolayer 1H-MoTe₂", "note": "A trap lies on the path, out of which the atom has to climb about 7.2 eV in r²SCAN+rVV10, more than the barrier from above. In r²SCAN+rVV10 the opening holds the atom 9.0 eV more tightly than the perfect sheet does, so getting away costs more than passing.", "r²SCAN+rVV10": 0.35, "HSE06+rVV10": 0.13, "rev-vdW-DF2": 0.35, "RPBE": 0.43}, {"member": "monolayer 1H-TaS₂", "note": "From above the atom relaxes as far as it does from below, so no barrier was found on the way in. What holds it back is the depth of its minimum. Another drop stopped further out, at a height of 2.3 Å and 5.1 eV higher in rev-vdW-DF2, and the hop in from there wasn't climbed. In rev-vdW-DF2 the opening holds the atom 5.9 eV more tightly than the perfect sheet does, so getting away costs more than passing.", "rev-vdW-DF2": 0.0}, {"member": "monolayer 1H-WSe₂", "note": "A trap lies on the path, out of which the atom has to climb about 7.9 eV in r²SCAN+rVV10, more than the barrier from above. On the way from below the atom meets a trap, out of which it has to climb about 7.9 eV in r²SCAN+rVV10, more than the barrier from that side. A negative barrier means that those single points put the top's structure under the landing's, so that they show no barrier at that structure. In r²SCAN+rVV10 the opening holds the atom 11.5 eV more tightly than the perfect sheet does, so getting away costs more than passing.", "r²SCAN+rVV10": 0.01, "HSE06+rVV10": -0.04, "rev-vdW-DF2": -0.02, "RPBE": 0.01}, {"member": "monolayer 1H-WS₂", "note": "From above the atom relaxes as far as it does from below, so no barrier was found on the way in. What holds it back is the depth of its minimum. In r²SCAN+rVV10 the opening holds the atom 12.2 eV more tightly than the perfect sheet does, so getting away costs more than passing.", "r²SCAN+rVV10": 0.0}, {"member": "monolayer 1T-PtSe₂", "note": "From above the atom relaxes as far as it does from below, so no barrier was found on the way in. What holds it back is the depth of its minimum. Another drop stopped further out, at a height of 2.4 Å and 6.2 eV higher in r²SCAN+rVV10, and the hop in from there wasn't climbed. From below, another drop stopped further out, at a height of -1.2 Å and 5.0 eV higher in r²SCAN+rVV10, and the hop in from there wasn't climbed. The finer k-mesh moved r²SCAN+rVV10's binding energy from 10.68 to 10.99 eV, so it probably depends on the cell's size too.", "r²SCAN+rVV10": 0.0}], "agreement": {"margin": 0.1, "all methods": {"on_each_member's_sign": {"agree": 1, "disagree": 0, "too_close_to_tell": 1}, "on_each_pair's_order": {"agree": 1, "disagree": 0}}, "rev-vdW-DF2 against r²SCAN+rVV10": {"on_each_member's_sign": {"agree": 1, "disagree": 0, "too_close_to_tell": 1}, "on_each_pair's_order": {"agree": 1, "disagree": 0}, "mean_difference": -0.015, "mean_absolute_difference_as_percent_of_the_mean_size": 8.3, "mean_absolute_difference_in_changes_between_members_as_percent_of_their_mean_size": 8.8}, "HSE06+rVV10 against r²SCAN+rVV10": {"on_each_member's_sign": {"agree": 1, "disagree": 0, "too_close_to_tell": 1}, "on_each_pair's_order": {"agree": 1, "disagree": 0}, "mean_difference": -0.135, "mean_absolute_difference_as_percent_of_the_mean_size": 75.0, "mean_absolute_difference_in_changes_between_members_as_percent_of_their_mean_size": 50.0}, "RPBE against r²SCAN+rVV10": {"on_each_member's_sign": {"agree": 1, "disagree": 0, "too_close_to_tell": 1}, "on_each_pair's_order": {"agree": 1, "disagree": 0}, "mean_difference": 0.04, "mean_absolute_difference_as_percent_of_the_mean_size": 22.2, "mean_absolute_difference_in_changes_between_members_as_percent_of_their_mean_size": 23.5}}}, {"quantity": "the atom's binding energy in the deepest minimum that was found at the opening with the sheet's atoms in their places, from the free atom (positive where it binds), in eV", "methods_and_checks": ["Plane-wave PAW DFT in our DFT code, on a neutral, free-standing sheet. r²SCAN+rVV10 (in TaS₂ and NbS₂, rev-vdW-DF2) relaxed the minima and paths, which the learned potential PET-MAD-S 1.6 proposed, and the other functionals are single points at its structures. The barriers are unchecked, as we found no measured one for a metal's passage through a known opening. Against related measurements, mostly on supported sheets or bulk crystals, r²SCAN+rVV10 missed two of our marks. Taking a top under the free atom's energy plus 0.3 eV as passable, it gave 4 of 5 reported outcomes (3 of them inferred with DFT's help), but not the only one that was blocked, Au at bilayer silica. For K on graphene it gave a binding 46% (0.46 eV) stronger, and a height just over 7% lower, than those on graphite, against marks of 25% and 7%. It met our marks on 6 bond lengths in graphene's holes (1.2% off on average; 4 are EXAFS fits of N-doped carbon powders) and on adatoms' sites and magnetism (5 of 6 right, but not Co's site). The search can miss a lower path or minimum. A second one, with other random starts and twice the effort, moved 5 of 58 random cases' barriers by over 0.1 eV: one down by 0.4 eV (53%), and four up by 8 to 14%. Another learned potential led DFT to a barrier over 0.1 eV lower in 2 of 27 (by 4 to 5%), and to such a deeper minimum in 1 of 28 (by 7% of its binding). Cells about twice as large moved 10 barriers by 0.05 eV on average (1.5% of their mean, but 45% of the smallest), and their binding energies by up to 7%, though the cases that depend most on the k-mesh weren't among them. In 4 cases VASP, on the same structures, differed by up to 0.02 eV in the barrier (at most 8%) and up to 0.13 eV in the binding energy (29% of that one)."], "members": [{"member": "monolayer 1H-MoSe₂", "r²SCAN+rVV10": 13.33, "HSE06+rVV10": 13.92, "rev-vdW-DF2": 13.53, "RPBE": 12.41}, {"member": "monolayer 1H-MoS₂", "r²SCAN+rVV10": 14.7, "HSE06+rVV10": 15.58, "rev-vdW-DF2": 14.74, "RPBE": 13.52}, {"member": "monolayer 1H-MoTe₂", "r²SCAN+rVV10": 11.14, "HSE06+rVV10": 11.49, "rev-vdW-DF2": 11.52, "RPBE": 10.5}, {"member": "monolayer 1H-TaS₂", "rev-vdW-DF2": 12.8, "r²SCAN+rVV10": 12.75, "RPBE": 11.77}, {"member": "monolayer 1H-WSe₂", "r²SCAN+rVV10": 13.21, "HSE06+rVV10": 13.9, "rev-vdW-DF2": 13.33, "RPBE": 12.22}, {"member": "monolayer 1H-WS₂", "r²SCAN+rVV10": 14.23, "HSE06+rVV10": 15.0, "rev-vdW-DF2": 14.37, "RPBE": 13.15}, {"member": "monolayer 1T-PtSe₂", "note": "The finer k-mesh moved r²SCAN+rVV10's binding energy from 10.68 to 10.99 eV, so it probably depends on the cell's size too.", "r²SCAN+rVV10": 10.99, "HSE06+rVV10": 11.23, "rev-vdW-DF2": 10.83, "RPBE": 9.85}], "agreement": {"margin": 0.1, "all methods": {"on_each_member's_sign": {"agree": 7, "disagree": 0}, "on_each_pair's_order": {"agree": 20, "disagree": 0, "too_close_to_tell": 1}}, "rev-vdW-DF2 against r²SCAN+rVV10": {"on_each_member's_sign": {"agree": 7, "disagree": 0}, "on_each_pair's_order": {"agree": 21, "disagree": 0}, "mean_difference": 0.11, "mean_absolute_difference_as_percent_of_the_mean_size": 1.2, "mean_absolute_difference_in_changes_between_members_as_percent_of_their_mean_size": 11.3}, "RPBE against r²SCAN+rVV10": {"on_each_member's_sign": {"agree": 7, "disagree": 0}, "on_each_pair's_order": {"agree": 21, "disagree": 0}, "mean_difference": -0.99, "mean_absolute_difference_as_percent_of_the_mean_size": 7.7, "mean_absolute_difference_in_changes_between_members_as_percent_of_their_mean_size": 12.1}, "HSE06+rVV10 against r²SCAN+rVV10": {"on_each_member's_sign": {"agree": 6, "disagree": 0}, "on_each_pair's_order": {"agree": 14, "disagree": 0, "too_close_to_tell": 1}, "mean_difference": 0.587, "mean_absolute_difference_as_percent_of_the_mean_size": 4.5, "mean_absolute_difference_in_changes_between_members_as_percent_of_their_mean_size": 16.3}}}]}